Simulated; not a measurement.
{"formula": "LiCeCu2P2", "space_group": "P-3m1", "property": "orbital make-up of the electronic states", "method": {"name": "r²SCAN, with Löwdin's projections of the states", "program": "our DFT code", "known_error": "In our tests on 61 crystals, our DFT code and VASP agreed within 0.05 eV on a centre and 1 point on a share nine times in ten, but another choice of orbitals often changes a share by 10 to 60% of itself, and typically moves a centre by 0.1 eV, or by 0.3 for an early metal's d and 0.7 for a metal's p."}, "notes": ["Our DFT code projects the states on free atoms' orbitals, made orthogonal by Löwdin's method, and our own script averages over energy, so counts and shares are approximate.", "A shell's centre is the mean energy of the middle 80% of its filled states, over all its element's atoms, and its marks are the means around their 10% and 90% points. Its count includes its share of the bonds, so a formally empty shell has one too.", "Energies are from the Fermi level, and states are counted down to −12 eV, or −17 for Ce 5d and P 3p. A shell may have gaps between its marks, so its centre is a mean and needn't be a level. Weight in a distant band can pull a mark far out, and the centre too.", "Densities of states are of both spins, and are converged to about 5%, except beside narrow peaks and in dips. Those at the Fermi level are averaged over about 0.1 eV, so beside a steep edge they take in its tail.", "The rest of the states lies in shells that aren't named, such as most elements' outer s, or in no orbital, as between the atoms. Most metals' empty p shells aren't projected on, so their neighbours' counts and shares take in part of that weight.", "The d shell of Ce is wide enough to take in part of the neighbours' states, so its weight in the filled states and at the Fermi level can be too high.", "These states are calculated without spin–orbit coupling, which would split Ce 4f.", "The remaining notes are on the crystal's structure and ground state.", "r²SCAN leaves the 4f electron of trivalent Ce at the Fermi level, which can make an insulator a metal. A partly filled 4f shell has several states in r²SCAN, and a calculation can end in one that is up to 0.1 eV per atom above the lowest.", "r²SCAN can give a metal moments that are too large, or that the real one lacks, and can choose the wrong order."], "caution": "The crystal's structure or ground state is in some doubt; see the notes after the results.", "structure": {"cell": {"a": 4.017, "c": 6.787}, "sites": [["Li", "1a", 0, 0, 0], ["Ce", "1b", 0, 0, 0.5], ["Cu", "2d", "1/3", "2/3", 0.1575], ["P", "2d", "1/3", "2/3", 0.773]], "relaxed_in": "r²SCAN", "starting_structure": "a calculated one from the Materials Project"}, "values": {"filled_shells": {"Ce 5d": {"electrons_per_atom": 2.2, "centre_eV": null, "lower_mark_eV": null, "upper_mark_eV": -1.1}, "Ce 4f": {"electrons_per_atom": 1.2, "centre_eV": -0.28, "lower_mark_eV": -2.2, "upper_mark_eV": 0.0}, "Cu 3d": {"electrons_per_atom": 9.7, "centre_eV": -3.57, "lower_mark_eV": -4.8, "upper_mark_eV": -2.2}, "P 3p": {"electrons_per_atom": 4.1, "centre_eV": -3.75, "lower_mark_eV": -5.9, "upper_mark_eV": -1.3}}, "states_at_the_fermi_level_per_eV_per_atom": null, "mean_states_per_eV_per_atom_in_ranges_from_the_fermi_level": {"−1.5 to 0 eV": 0.4, "−0.3 to 0 eV": 0.57, "0 to 0.3 eV": 0.082, "0 to 1.5 eV": 0.77}, "shares_at_the_fermi_level_percent": {"Ce 4f": 91, "Ce 5d": 4, "P 3p": 2, "Cu 3d": 2, "the rest": 1}, "states_at_the_fermi_level_per_eV_per_atom_of_its_element": null}, "ground_state": {"method": "r²SCAN", "program": "our DFT code", "energy_above_hull_meV_per_atom": 0, "magnetic_order": "ferromagnetic", "kind_of_order_is_decided_in_this_method": false}, "notes_on_the_results": {"notes": ["Part of Ce 5d lies far down, among the s bands, which pull its lower mark down to −9.4 eV, and can pull its centre too, which comes out at −3.49 eV, so neither is given as a value.", "No value is given for the states at the Fermi level, since the states vary too steeply with energy there for an average to describe them.", "Within 1.5 eV of the Fermi level the density of states, per eV and atom and averaged over about 0.1 eV, is highest (2.54) at the upper end of that range. Within 1.5 eV of the Fermi level it is lowest (0.066) at −0.35 eV.", "The remaining notes are on the crystal's structure and ground state.", "The magnetic order is undecided, since the lowest states are too close to rank with confidence."]}, "run_times": {"this_property": ["Our DFT code, r²SCAN single point with density of states (6 atoms, 600 k-points, 3,610-point k-mesh for the density of states, spin-polarised): 37 s on 16 vCPUs (AMD EPYC)."]}}